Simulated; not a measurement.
{"formula": "MnNpSe3", "space_group": "Cmcm", "property": "Mössbauer parameters", "of": {"nucleus": "237Np"}, "method": {"name": "r²SCAN", "program": "dft", "known_error": "In our tests its isomer shifts missed 6 measured ones by 6 mm/s on average, of a range of 92."}, "notes": ["The parameters are for atoms at rest. They are calculated with harder PAW data than usual. Velocities are for the γ ray of 59.54 keV. The coupling is eQVzz, for the ground level's tabulated quadrupole moment Q of +3886 mb (Stone, IAEA, INDC(NDS)-0833, 2021).", "The isomer shift is against NpAl₂, from the density at the nucleus by a straight line that is fitted to the measured shifts of 6 sites. So few sites, of which only one is in a metal, make the known error itself unsure. The one of Np(VI) was missed by 16 mm/s when it was left out of the fit. We haven't compared this nucleus's calculated couplings with measured ones.", "Spin–orbit coupling is left out, which can move the gradients at and beside Np. In our tests it moved some heavy elements' by next to nothing, and Bi's in Bi₂Se₃ by over half.", "The gradients are those of the magnetic state, whose order, uneven filling of the orbitals or slight distortion can give a site a gradient or an asymmetry that the structure's symmetry forbids.", "The remaining notes are on the crystal's structure and ground state.", "A partly filled 5f shell has several states in r²SCAN, and a calculation can end in one that is up to 0.1 eV per atom above the lowest, with another gap and another ranking of the magnetic orders.", "The ground state's moments on neptunium are the spins alone, without the orbital moments that spin–orbit coupling brings. The real moments on neptunium, and their order, may be quite different, or they may vanish.", "r²SCAN puts the filled 5f levels of neptunium too high and the empty ones too low, which can close a gap, and then makes its magnetic order unreliable.", "Without a U, r²SCAN can turn an insulating sulfide or selenide with moments into a metal, as r²SCAN did GaV₄S₈ in our tests, though most such metals had no gap in HSE06 either.", "r²SCAN can give a metal moments that are too large, or that the real one lacks, and can choose the wrong order."], "caution": "The crystal's structure or ground state is in some doubt; see the notes after the results.", "values": {"sites": {"Np": {"isomer_shift_mm_per_s": 9, "quadrupole_coupling_mm_per_s": null}}}, "structure": {"cell": {"a": 3.937, "b": 12.648, "c": 9.231}, "sites": [["Mn", "4a", 0, 0, 0], ["Np", "4c", 0, 0.2509, 0.25], ["Se", "4c", 0, 0.9143, 0.25], ["Se", "8f", 0, 0.3578, 0.5575]], "relaxed_in": "r²SCAN", "starting_structure": "a guess, made by putting other elements into another crystal's structure, and relaxing or resizing it with learned potentials"}, "ground_state": {"method": "r²SCAN", "program": "dft", "energy_above_hull_meV_per_atom": 44, "magnetic_order": "ferromagnetic", "kind_of_order_is_decided_in_this_method": false}, "notes_on_the_results": {"notes": ["At Np the calculation gives a quadrupole coupling eQVzz of −22.13 mm/s, from Vzz = −11.3 along a and η = 0.44, with Vzz in 10²¹ V/m².", "No quadrupole coupling is given as a value, since the f shell may be partly filled, and this calculation can't be relied on for which of its orbitals are filled.", "No hyperfine field is given, since at Np it usually comes mostly from the 5f electrons' orbital moment, which needs spin–orbit coupling.", "The remaining notes are on the crystal's structure and ground state.", "The magnetic order is undecided, since the lowest states are too close to rank with confidence.", "An earlier run with moments ended about 17 meV per atom below the ground state that is given, in a state of the electrons that the final runs didn't find again. So the crystal's energy is probably too high by about that, and the differences between its magnetic orders are in doubt.", "Spin–orbit coupling takes the ground state's density of states at the Fermi level from 0.26 to 0.39 per eV per atom."]}, "run_times": {"this_property": ["r²SCAN single point with electric field gradients, 2 runs (10 atoms, spin-polarised, 800 eV cutoff): 3.9 min (864 k-points) and 11 min (1,800 k-points) on 16 vCPUs (Intel Xeon)."]}}